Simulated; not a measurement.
{"formula": "Hg2InF8", "space_group": "C2/m", "property": "relaxed structure and formation energy", "method": {"name": "r²SCAN+rVV10", "program": "dft", "known_error": "On layered crystals in our tests, it missed measured formation enthalpies by 0.08 eV per atom and volumes by 1.9% on average; but in 131 F-rich crystals, r²SCAN+rVV10, mostly without a U, made every volume smaller than the measured one, by 6% on average. Its competing phases and elements may have used any of our builds. Put on one zero, their energies agreed within 0.13 meV per atom in nine of ten, but about one magnetic run in fifty ended in another state."}, "notes": ["DFT took every step of the relaxation. No distortion of lower symmetry was looked for, except any that an order of spins or orbitals brings, so the crystal may be unstable against one.", "The values with spin–orbit coupling rest on a further run, with no atom moved and the spins started along c. All the others leave it out.", "The hull is built from a list of measured and predicted phases of these elements, in the same method. Most of those were relaxed by a learned potential and then loosely by DFT, which in a few left the potential's cell as it was.", "A label such as F1 counts that element's sites, in the structure's order.", "The formation energy is relative to solid Hg, fcc In and F₂ molecules.", "Our list of phases has no other structure of this formula, so none was compared.", "r²SCAN+rVV10 can choose the wrong magnetic order, or give one to a crystal that really has none."], "caution": "Some of these results are doubtful; see the notes after them.", "structure": {"cell": {"a": 9.303, "b": 7.226, "c": 4.999, "beta": 105.28}, "sites": [["Hg", "4i", 0.3206, 0, 0.5526], ["In", "2a", 0, 0, 0], ["F", "4i", 0.1654, 0, 0.7955], ["F", "4i", 0.4373, 0, 0.2376], ["F", "8j", 0.1321, 0.187, 0.2734]], "relaxed_in": "r²SCAN+rVV10", "before_relaxation": {"source": "a calculated one from the Alexandria database", "space_group": "C2/m", "cell": {"a": 9.39, "b": 7.474, "c": 5.178, "beta": 105.09}, "sites": [["Hg", "4i", 0.3186, 0, 0.5508], ["In", "2a", 0, 0, 0], ["F", "4i", 0.1695, 0, 0.804], ["F", "4i", 0.4389, 0, 0.2428], ["F", "8j", 0.1303, 0.183, 0.2736]]}}, "values": {"formation_energy_eV_per_atom": -1.888, "energy_above_hull_meV_per_atom": 76, "cohesive_energy_eV_per_atom": 2.91, "band_gap_eV": 0.15, "gap_is_direct": false, "least_direct_gap_eV": 0.17, "density_g_per_cm3": 6.84, "volume_Å3_per_atom": 14.74, "magnetic_order": "ferromagnetic", "kind_of_order_is_decided_in_this_method": false, "net_moment_μB_per_formula_unit": 1.0, "formation_energy_with_spin_orbit_eV_per_atom": -1.886, "band_gap_with_spin_orbit_eV": 0.17, "dimensions_of_bonding": 3, "is_polar": false, "nearest_neighbours_Å": {"In–F": 2.06, "Hg–F": 2.12}, "neighbours": {"Hg": "7 F at 2.12 to 2.42 Å", "In": "6 F (2 at 2.06 and 4 at 2.08 Å) [InF₆ octahedron, angles 81 to 99°]", "F1": "1 In at 2.06 Å and 1 Hg at 2.12 Å (In–F–Hg 175°)", "F2": "2 Hg at 2.14 and 2.22 Å (108° apart)", "F3": "1 In at 2.08 Å and 2 Hg at 2.36 and 2.42 Å"}, "shortest_distances_of_other_pairs_Å": {"Hg–In": 3.49, "Hg–Hg": 3.51}, "lowest_mixture_of_other_formulas": [{"formula": "HgF2", "space_group": "Pnma", "share_of_atoms": 0.409, "formation_energy_eV_per_atom": -1.662, "structure_is_from": "the Materials Project"}, {"formula": "InF3", "space_group": "Pnma", "share_of_atoms": 0.364, "formation_energy_eV_per_atom": -2.841, "structure_is_by_analogy": true}, {"formula": "HgF4", "space_group": "P2_1/c", "share_of_atoms": 0.227, "formation_energy_eV_per_atom": -1.107, "structure_is_from": "our own calculations"}], "energy_above_that_mixture_meV_per_atom": 76, "lower_form_from_a_second_start": {"space_group": "C2/m", "cell": {"a": 9.406, "b": 7.138, "c": 4.785, "beta": 106.31}, "sites": [["Hg", "4i", 0.3433, 0, 0.6703], ["In", "2a", 0, 0, 0], ["F", "4i", 0.1244, 0, 0.7088], ["F", "4i", 0.4213, 0, 0.2231], ["F", "8j", 0.1498, 0.1934, 0.2425]]}}, "notes_on_the_results": {"notes": ["Through its 7 F, Hg shares edges with 3 Hg and 1 In, and corners with 3 In. Through its 6 F, In shares edges with 2 Hg, and corners with 6 Hg.", "Started from a learned potential's guess instead, DFT relaxes the crystal into another form, with space group C2/m and 14.02 Å³ per atom, which is 11 meV per atom lower, and which the energy above the hull doesn't count. That form is ferromagnetic, with moments of up to 0.16 μB within atomic spheres.", "Neighbours in that form: Hg has 8 F at 2.12 to 2.71 Å. In has 6 F (2 at 2.06 and 4 at 2.08 Å) [InF₆ octahedron, angles 83 to 97°]. F1 has 1 In at 2.06 Å and 1 Hg at 2.12 Å (In–F–Hg 144°). F2 has 3 Hg (1 at 2.13, 1 at 2.45 and 1 at 2.54 Å). F3 has 1 In at 2.08 Å and 2 Hg at 2.23 and 2.71 Å. The shortest Hg–Hg distance is 3.66 Å and Hg–In 3.86 Å.", "In that form the strongest bonds, judged by their lengths, form layers, and the shortest contact between those is Hg–F at 2.45 Å. The longer bonds between the layers would make it count as three-dimensional if all were about 0.1 Å shorter, so calling it layered says little about how firmly the layers hold.", "The other values and the later notes are of the crystal, and not of that form.", "The HgF₂ in the mixture lies 8 meV per atom below a measured form, which is in space group Fm-3m (COD 1010580).", "The InF₃ in the mixture lies 9 meV per atom below a measured form, which is in space group R-3c (COD 1535574).", "The magnetic order is undecided, since the lowest states are too close to rank with confidence.", "The gap depends on the order: in r²SCAN+rVV10 and on the same k-points, another state, with opposed spins and no net moment, has a gap that is 0.15 eV wider.", "The band gap is indirect, from the zone-boundary point k = (0.5, 0.5, 0) to a point near k = (0.5, 0, 0). Both edges of the gap belong to the minority spin. The least direct gap within one spin lies at the zone-boundary point k = (0.5, 0.5, 0). Here k is in the reciprocal axes of the conventional cell.", "Spin–orbit coupling changes the gap by at most a third, and on average narrows the direct gaps by under a third of the least one, so the bands are taken not to be inverted by it.", "In r²SCAN+rVV10, a gap as narrow as this crystal's is often half the real one, or less."]}, "run_times": {"relaxation_and_ground_state": ["The learned potential PET-MAD, first guess at the structure, which DFT may not use (11 atoms): 13 s on 4 vCPUs (Intel Xeon).", "r²SCAN+rVV10 single point, 4 runs (11 atoms): from 15 s (60 k-points, spin-polarised) to 24 s (175 k-points, light settings) on 4 vCPUs (Intel Xeon), summing to 79 s.", "r²SCAN+rVV10 single point, 33 runs (spin-polarised): from 5 s (11 atoms, 196 k-points, light settings) to 39 s (22 atoms, 112 k-points, light settings) on 16 vCPUs, summing to 7.8 min.", "r²SCAN+rVV10 relaxation, 8 runs (spin-polarised): from 10 s (11 atoms, 60 k-points, 7 steps) to 61 s (22 atoms, 360 k-points, 5 steps) on 16 vCPUs (Intel Xeon), summing to 3.9 min.", "r²SCAN+rVV10 single point with band energies, 4 runs (11 atoms, spin-polarised): from 8 s (75 k-points, bands at 19 k-points) to 35 s (256 k-points, bands at 17 k-points) on 16 vCPUs (Intel Xeon), summing to 77 s.", "r²SCAN+rVV10+SOC single point with band energies, 2 runs (11 atoms, 75 k-points): 21 s (bands at 19 k-points) and 24 s (with a search for the band edges over many further k-points) on 16 vCPUs (Intel Xeon).", "Together these used 3.8 vCPU-hours."]}}